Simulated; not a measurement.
{"formula": "RbFe2PdCl8", "space_group": "C2/m", "property": "refractive index and optical absorption", "method": {"name": "r²SCAN+U+rVV10 by independent particles, moved to HSE06's gap, without excitons, local fields, phonons or spin–orbit coupling", "program": "dft", "known_error": "We have no test on magnets, and in our tests on 54 other crystals with direct gaps over 1.2 eV, it missed the refractive index measured below the gap by 3% on average."}, "notes": ["In a magnet one shift for all transitions is crude, and those within an ion's own shell, which colour many such crystals, are missing.", "The onsets share the error of HSE06's gap. In our tests on 44 magnetic insulators of 3d metals, HSE06 missed the measured gap, mostly an edge of absorption, by 0.7 eV on average, and was usually too wide.", "The remaining notes are on the crystal's structure and ground state.", "r²SCAN+U+rVV10 can choose the wrong magnetic order, or give one to a crystal that really has none."], "caution": "The crystal's structure or ground state is in some doubt; see the notes after the results.", "structure": {"cell": {"a": 12.635, "b": 6.676, "c": 8.298, "beta": 111.76}, "sites": [["Rb", "2a", 0, 0, 0], ["Fe", "4i", 0.1933, 0, 0.6621], ["Pd", "2d", 0, 0.5, 0.5], ["Cl", "4i", 0.1883, 0, 0.3957], ["Cl", "4i", 0.368, 0, 0.8532], ["Cl", "8j", 0.0967, 0.2551, 0.7197]], "relaxed_in": "r²SCAN+U+rVV10 (U = 2.5 eV on Fe)", "starting_structure": "a calculated one from the Alexandria database"}, "values": {"refractive_index_at_long_wavelengths": 2.05, "electronic_permittivity": 4.23, "refractive_index_at_589_nm": 1.48, "refractive_index_at_589_nm_by_polarisation": {"along b": 0.28, "at 17° from c": 1.93, "at 39° from a": 2.22}, "birefringence_at_long_wavelengths": 0.391, "birefringence_at_589_nm": 1.939, "abbe_number": null, "onset_of_direct_absorption_at_1_per_μm_eV": 1.56, "onset_above_band_gap_eV": 0.03, "onset_of_direct_absorption_at_10_per_μm_eV": 1.83, "direct_absorption_at_589_nm_per_μm": 14, "efficiency_of_an_ideal_solar_cell_0.5_μm_thick_by_direct_absorption_percent": 30.3}, "ground_state": {"method": "r²SCAN+U+rVV10", "program": "dft", "energy_above_hull_meV_per_atom": 101, "magnetic_order": "antiferromagnetic"}, "notes_on_the_results": {"notes": ["Every transition is moved up by 0.74 eV, which makes the least direct gap 1.56 eV, as in HSE06. The band gap in HSE06 is 1.54 eV, and without phonons nothing is absorbed between the two.", "The transition across r²SCAN+U+rVV10's least direct gap is weak: its Kane energy 2|p|²/m is 0.17 eV, as a mean over polarisations. No transition at that point up to 3.0 eV higher has a mean Kane energy of 1 eV.", "Some polarisation reaches 1 per μm at 1.56 eV, and at 2.29 eV all of them do, a spread of 0.73 eV. The first polarisation lies at 11° from a and the last at 3° from c, 77° apart.", "Up to 9 eV, the mean ε₂, smoothed by 0.1 eV, has 6 peaks, of which the lowest in energy and the most prominent are 5.7 at 1.9 eV, 1.5 at 2.9 eV, 3.1 at 4.3 eV and 2.2 at 6.0 eV.", "Light of 589 nm lies above the direct gap, so the index there is the real part of a complex one, which we haven't tested and which can change fast with the wavelength. The mean index doesn't rise from 656 nm to 486, where it is 2.88 and 1.82, so it has no Abbe number.", "The mean indices, the absorption, its onsets and the efficiency are from n and k averaged over the three principal polarisations, whose permittivities are the eigenvalues of the complex tensor. The electronic permittivity is the mean of those eigenvalues in the static limit, and so needn't be the mean index squared. At 589 nm the three polarisations have indices of 0.28, 1.95 and 2.21, and coefficients 4πk/λ of 29, 0.55 and 11 per μm. The principal polarisations aren't all linear here, so their indices differ from those of linear ones, which give the birefringence. The onsets that are given for single polarisations are for linear ones, which needn't be these. Where the polarisations differ much, a real film or powder can be far from their mean, depending on its grains' size and orientation. For the first polarisation, ε₁ is negative, and a flat face would reflect 68% of the light, so the coefficient says how fast light dies away inside the crystal, and not how much of a beam is absorbed. Strong transitions at lower photon energies push at least one polarisation's ε₁ near or below zero there. Local fields and those transitions' lifetimes would move and weaken that resonance, so the values at this wavelength are only rough.", "Sunlight (AM1.5G) offers 27.8 mA/cm² above the band gap of 1.54 eV, of which a film 500 nm thick on a mirror, with no reflection at its front, absorbs 26.6. With only the radiative loss of a perfect absorber with that gap, a film's efficiency would be 30.3%.", "The remaining notes are on the crystal's structure and ground state.", "The crystal has moments on Pd, which has no U, and in our tests on such compounds the gap in r²SCAN+U+rVV10 was typically a third of HSE06's."]}, "run_times": {"this_property": ["HSE06 single point with band energies (24 atoms, 15 k-points, bands at 7 k-points, spin-polarised): 39 s on 32 vCPUs (AMD EPYC).", "r²SCAN+U+rVV10 single point with independent-particle optics (24 atoms, 72 k-points, 36-point k-mesh for the optics, 261 bands, k·p interpolation between the k-points, spin-polarised): 82 s on 16 vCPUs (AMD EPYC).", "r²SCAN+U+rVV10 single point with independent-particle optics (24 atoms, 72 k-points, 1 k-point for the optics, 67 empty bands, spin-polarised): 3.7 min on 16 vCPUs (Intel Xeon).", "Together these used 1.7 vCPU-hours."]}}